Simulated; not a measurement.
{"formula": "La2WN4", "space_group": "Fddd", "property": "spin–orbit splittings at the band edges", "method": {"name": "r²SCAN with spin–orbit coupling", "program": "dft", "known_error": "In our tests on 11 semiconductors with no atom heavier than tellurium, r²SCAN's split-off energies were typically 5% under the measured ones (in Carrier and Wei, arXiv:cond-mat/0403409), while its gaps are usually too narrow, and its spin splittings have had only one test against measurement (Sakano et al., arXiv:1205.3005)."}, "notes": ["The bands, and so the gap, were made self-consistent with spin–orbit coupling, with no atom moved.", "The crystal has an inversion, which with time reversal keeps every level twofold, so no band's spins are split.", "Coordinates of k are in the reciprocal axes of the conventional cell.", "The remaining notes are on the crystal's structure and ground state.", "The gap in r²SCAN is typically 20 to 30% too narrow, by our tests."], "structure": {"origin_choice": 2, "cell": {"a": 6.758, "b": 10.691, "c": 13.222}, "sites": [["La", "16f", 0.125, 0.4369, 0.125], ["W", "8a", 0.125, 0.125, 0.125], ["N", "32h", 0.0324, 0.2631, 0.4477]], "relaxed_in": "r²SCAN", "starting_structure": "a guess, made by putting other elements into another crystal's structure, and relaxing or resizing it with learned potentials"}, "values": {"r²SCAN_gap_without_the_coupling_eV": 1.85, "r²SCAN_gap_with_the_coupling_eV": 1.86, "valence_top_at": "near k = (0.5, 0, 0)", "conduction_bottom_at": "Γ", "valence_spin_splitting_meV": 0, "valence_spin_splitting_coefficient_α_eV_Å": 0, "conduction_spin_splitting_meV": 0, "conduction_spin_splitting_coefficient_α_eV_Å": 0}, "ground_state": {"method": "r²SCAN", "program": "dft", "energy_above_hull_meV_per_atom": 0, "magnetic_order": "none"}, "notes_on_the_results": {"notes": ["Without the coupling, neither edge is a threefold level that lies clear of the other bands, so no split-off energy is given."]}, "run_times": {"this_property": ["r²SCAN+SOC single point with band energies (14 atoms, 45 k-points, with a search for the band edges over many further k-points): 25 s on 16 vCPUs (AMD EPYC)."]}}